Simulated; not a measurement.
{"formula": "CeOs2Si2", "space_group": "I4/mmm", "property": "magnetic ordering temperature, exchange couplings and magnons", "method": {"name": "r²SCAN linear response, with a classical Monte Carlo", "program": "The DFT code and UppASD 6.0.2"}, "notes": ["The spins are turned slightly, with all the electrons free to relax, and the energy is mapped on E = −Σ J e·e over pairs of unit vectors, so a positive J favours parallel spins.", "The response is on a k-mesh of 1,125 points, with 62 empty bands and a smearing of 0.1 eV.", "The Curie–Weiss temperature is much rougher than an ordering temperature, and can have the wrong sign where couplings compete.", "The remaining notes are on the crystal's structure and ground state.", "r²SCAN leaves the 4f electron of trivalent Ce at the Fermi level, which can make an insulator a metal. A partly filled 4f shell has several states in r²SCAN, and a calculation can end in one that is up to 0.1 eV per atom above the lowest.", "r²SCAN can give a metal moments that are too large, or that the real one lacks, and can choose the wrong order."], "caution": "Some of these results are doubtful; see the notes after them.", "structure": {"cell": {"a": 4.204, "c": 9.755}, "sites": [["Ce", "2a", 0, 0, 0], ["Os", "4d", 0, 0.5, 0.25], ["Si", "4e", 0, 0, 0.367]], "relaxed_in": "r²SCAN", "starting_structure": "a calculated one from the Materials Project"}, "values": {"curie_temperature_K": null}, "ground_state": {"method": "r²SCAN", "program": "dft", "energy_above_hull_meV_per_atom": 0, "magnetic_order": "ferromagnetic"}, "notes_on_the_results": {"notes": ["Because of the f moments of Ce, none of the figures below is given as a value.", "In this calculation it is a metal. Its spins are Ce 1.00 μB, with what they induce around them. Spin–orbit coupling is left out, and the functional describes the f moments of Ce badly, so what follows may be far from the truth.", "The chief couplings in meV, each with the first atom's number of such neighbours: Ce–Ce +1.47 (4 at 4.20 Å), +2.86 (8 at 5.71 Å), +0.34 (4 at 8.41 Å), +0.12 (8 at 9.40 Å), +0.63 (8 at 11.42 Å). They are chosen by strength, number and nearness, and the strongest left out is Ce–Ce +0.35 (8 at 12.88 Å).", "All of one atom's couplings add up to: Ce +32.9 meV. The model fades them out between 7 and 14 Å, and each sum is of the faded ones, though the chief couplings are given whole.", "In the model this order is stable against every small turn, so no spiral, canting or other order lies lower.", "In a classical Monte Carlo (UppASD) it orders at 108 K, against 127 K in mean field. Moments this small change their size as they turn, which the model leaves out, so the temperatures may be wrong by a factor of two or more. The Curie–Weiss temperature is +127 K.", "Magnons, by UppASD's linear spin-wave theory without anisotropy: their band is 95 meV wide, and the stiffness D of ħω = Dq² is 388 meV Å², the geometric mean of three principal values that run from 280 to 730. That is an exchange stiffness A of 1.8 pJ/m. The higher magnons would be broadened by the electrons' spin flips."]}, "run_times": {"this_property": ["r²SCAN single point (5 atoms, 200 k-points, spin-polarised, light settings): 17 s on 4 vCPUs (AMD EPYC).", "r²SCAN single point with exchange couplings (5 atoms, 1,125 k-points, spin-polarised): 2.9 min on 16 vCPUs (AMD EPYC).", "UppASD, classical Heisenberg Monte Carlo temperature scan with the model's ground state and spin waves (1 spin and 71 couplings per cell, supercells of some thousands of spins): 27 s on 16 vCPUs (AMD EPYC).", "Together these used 55 vCPU-minutes."]}}